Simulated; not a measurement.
{"formula": "Ca2Rh3Si", "space_group": "R-3m", "property": "relaxed structure and formation energy", "method": {"name": "r²SCAN", "program": "dft", "known_error": "On alloys and other crystals with few anions or none in our tests, it missed measured formation enthalpies by 0.05 eV per atom and volumes by 1.5% on average. Its competing phases and elements may have used any of our builds. Put on one zero, their energies agreed within 0.13 meV per atom in nine of ten, but about one magnetic run in fifty ended in another state."}, "notes": ["A learned potential took the relaxation's first steps, and DFT finished it. No distortion of lower symmetry was looked for, except any that an order of spins or orbitals brings, so the crystal may be unstable against one.", "The hull is built from a list of measured and predicted phases of these elements, in the same method. Most of those were relaxed by a learned potential and then loosely by DFT, which in a few left the potential's cell as it was.", "In our tests the cohesive energies of 22 transition metals missed by 0.4 eV per atom on average, and a compound carries its elements' errors in proportion.", "The states at the Fermi level are averaged over about 0.1 eV.", "The formation energy is relative to fcc Ca, fcc Rh and diamond Si.", "Our list of phases has no other structure of this formula, so none was compared."], "structure": {"cell": {"a": 5.528, "c": 11.614}, "sites": [["Ca", "6c", 0, 0, 0.3722], ["Rh", "9d", 0.5, 0, 0.5], ["Si", "3a", 0, 0, 0]], "relaxed_in": "r²SCAN", "before_relaxation": {"source": "a calculated one from the Open Quantum Materials Database", "space_group": "R-3m", "cell": {"a": 5.579, "c": 11.723}, "sites": [["Ca", "6c", 0, 0, 0.3725], ["Rh", "9d", 0.5, 0, 0.5], ["Si", "3a", 0, 0, 0]]}}, "values": {"formation_energy_eV_per_atom": -0.736, "energy_above_hull_meV_per_atom": 0, "cohesive_energy_eV_per_atom": 4.93, "band_gap_eV": 0.0, "states_at_fermi_level_per_eV_per_atom": 0.43, "unenhanced_sommerfeld_coefficient_mJ_per_K2_per_mol_of_atoms": 1.02, "density_g_per_cm3": 6.76, "volume_Å3_per_atom": 17.08, "magnetic_order": "none", "dimensions_of_bonding": 3, "is_polar": false, "nearest_neighbours_Å": {"Rh–Si": 2.51, "Ca–Rh": 2.87}, "neighbours": {"Ca": "9 Rh (3 at 2.87 and 6 at 3.14 Å), 4 Ca (1 at 2.97 and 3 at 3.32 Å) and 3 Si at 3.22 Å", "Rh": "2 Si at 2.51 Å (180° apart), 4 Rh at 2.76 Å and 6 Ca (2 at 2.87 and 4 at 3.14 Å)", "Si": "6 Rh at 2.51 Å and 6 Ca at 3.22 Å [icosahedron]"}, "lowest_mixture_of_other_formulas": [{"formula": "Ca2Rh2Si", "space_group": "C2/c", "share_of_atoms": 0.417, "formation_energy_eV_per_atom": -0.775, "structure_is_by_analogy": true}, {"formula": "CaRh2Si", "space_group": "P6_3/mmc", "share_of_atoms": 0.333, "formation_energy_eV_per_atom": -0.865, "structure_is_from": "OQMD"}, {"formula": "CaRh2", "space_group": "P6_3/mmc", "share_of_atoms": 0.25, "formation_energy_eV_per_atom": -0.448, "structure_is_by_analogy": true}], "energy_above_that_mixture_meV_per_atom": -13}, "notes_on_the_results": {"notes": ["The relaxed crystal is itself among the listed phases, one from OQMD.", "No lower state came from starting with parallel spins."]}, "run_times": {"relaxation_and_ground_state": ["The learned potential PET-MAD, first guess at the structure, which DFT may not use (6 atoms): 12 s on 4 vCPUs (AMD EPYC).", "r²SCAN single point, 5 runs (6 atoms): from 3 s (7×7×7 k-mesh, light settings) to 14 s (10×10×10 k-mesh) on 4 vCPUs, summing to 39 s.", "r²SCAN relaxation (6 atoms, 500 k-points, 5 steps): 19 s on 4 vCPUs (Intel Xeon Platinum 8124M).", "r²SCAN single point with band energies (6 atoms, 484 k-points, bands at 247 k-points): 9 s on 4 vCPUs (AMD EPYC 9R45).", "Together these used 5.3 vCPU-minutes."]}}